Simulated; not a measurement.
{"formula": "Ag9Si2O8(NO3)", "space_group": "P1", "property": "Bader charges", "method": {"name": "r²SCAN, with Bader's analysis of the density", "program": "our DFT code", "known_error": "In our tests on over 100 crystals, our DFT code's and VASP's mean charges of an element differed by 0.01 e in the median, and by about 0.3 e at most, in perchlorates, where our DFT code's match a calculation with all the electrons."}, "notes": ["Sites are numbered by element in the order of the structure's list, and are given only where an element's atoms differ by 0.05 e or more.", "A Bader charge is not an oxidation state: in a salt it's usually smaller, and in an alloy it also counts how the atoms share the space.", "Our own script averages the atoms' charges, and gives any maximum of the density on a bond between two like atoms of a non-metal or metalloid to those atoms.", "The remaining notes are on the crystal's structure and ground state.", "r²SCAN puts Cu's and Ag's filled d levels too high, so such a compound's gap is typically 0.8 to 1.5 eV too narrow, and can close."], "caution": "The crystal's structure or ground state is in some doubt; see the notes after the results.", "values": {"mean_charges_e": {"Ag": 0.62, "Si": 3.29, "N": 0.88, "O": -1.19}, "charges_of_unlike_sites_e": {"Ag1": 0.62, "Ag2": 0.61, "Ag3": 0.65, "Ag4": 0.63, "Ag5": 0.62, "Ag6": 0.6, "Ag7": 0.61, "Ag8": 0.63, "Ag9": 0.65, "O1": -1.41, "O2": -1.42, "O3": -0.59, "O4": -1.41, "O5": -1.41, "O6": -0.59, "O7": -1.41, "O8": -1.42, "O9": -0.59, "O10": -1.41, "O11": -1.41}, "mean_basin_volumes_Å3": {"Ag": 18.4, "Si": 2.8, "N": 5.6, "O": 12.9}}, "structure": {"cell": {"a": 5.811, "b": 6.733, "c": 8.61, "alpha": 104.43, "beta": 97.02, "gamma": 98.06}, "sites": [["Ag", "1a", 0, 0, 0], ["Ag", "1a", -0.0169, 0.4081, 0.9589], ["Ag", "1a", 0.1524, 0.7298, 0.6265], ["Ag", "1a", 0.252, 0.2239, 0.6318], ["Ag", "1a", 0.2696, 0.8986, 0.3513], ["Ag", "1a", 0.4895, 0.2116, 0.9783], ["Ag", "1a", 0.6951, 0.5005, 0.617], ["Ag", "1a", 0.7213, 0.1755, 0.3201], ["Ag", "1a", 0.8171, 0.6733, 0.3361], ["Si", "1a", 0.2498, 0.3836, 0.2987], ["Si", "1a", 0.7249, 0.0231, 0.6611], ["N", "1a", 0.4943, 0.7156, 0.9903], ["O", "1a", 0.0928, 0.528, 0.2179], ["O", "1a", 0.0981, 0.1461, 0.2607], ["O", "1a", 0.3696, 0.5942, 0.8638], ["O", "1a", 0.3178, 0.4844, 0.4958], ["O", "1a", 0.4805, 0.0311, 0.7378], ["O", "1a", 0.4091, 0.8575, 0.0767], ["O", "1a", 0.4948, 0.3786, 0.2224], ["O", "1a", 0.6576, 0.925, 0.4641], ["O", "1a", 0.7037, 0.6972, 1.0304], ["O", "1a", 0.8786, 0.8759, 0.7414], ["O", "1a", 0.8797, 0.2604, 0.7007]], "relaxed_in": "r²SCAN", "starting_structure": "a calculated one from the Materials Project"}, "ground_state": {"method": "r²SCAN", "program": "our DFT code", "energy_above_hull_meV_per_atom": 8, "magnetic_order": "none"}, "notes_on_the_results": {"notes": ["The remaining notes are on the crystal's structure and ground state.", "The crystal's relaxation moved far from the starting structure."]}, "run_times": {"this_property": ["Our DFT code, r²SCAN single point with Bader charges (23 atoms, 140 k-points): 38 s on 16 vCPUs (AMD EPYC)."]}}